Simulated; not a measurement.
{"formula": "Cu2InSe2S", "space_group": "Cc", "property": "relaxed structure and formation energy", "method": {"name": "r²SCAN", "program": "dft", "known_error": "On compounds other than oxides and halides in our tests, it missed measured formation enthalpies by 0.06 eV per atom and volumes by 1.6% on average. Its competing phases and elements may have used any of our builds. Put on one zero, their energies agreed within 0.13 meV per atom in nine of ten, but about one magnetic run in fifty ended in another state."}, "notes": ["A learned potential took the relaxation's first steps, and DFT finished it. No distortion of lower symmetry was looked for, except any that an order of spins or orbitals brings, so the crystal may be unstable against one.", "The hull is built from a list of measured and predicted phases of these elements, in the same method. Most of those were relaxed by a learned potential and then loosely by DFT, which in a few left the potential's cell as it was.", "In our tests the cohesive energies of 22 transition metals missed by 0.4 eV per atom on average, and a compound carries its elements' errors in proportion.", "The states at the Fermi level are averaged over about 0.1 eV.", "A label such as Cu1 counts that element's sites, in the structure's order.", "Our list of phases has no other structure of this formula, so none was compared."], "structure": {"cell": {"a": 6.89, "b": 11.831, "c": 6.841, "beta": 109.96}, "sites": [["Cu", "4a", 0, 0.0729, 0], ["Cu", "4a", 0.02, 0.2365, 0.5225], ["In", "4a", 0.0328, 0.4084, 0.0278], ["Se", "4a", 0.3768, 0.0943, 0.122], ["Se", "4a", 0.3842, 0.2681, 0.6501], ["S", "4a", 0.4153, 0.4188, 0.1504]], "relaxed_in": "r²SCAN", "before_relaxation": {"source": "a calculated one from the Open Quantum Materials Database", "space_group": "Cc", "cell": {"a": 6.937, "b": 11.927, "c": 6.877, "beta": 109.62}, "sites": [["Cu", "4a", 0, 0.073, 0], ["Cu", "4a", 0.0178, 0.2381, 0.5194], ["In", "4a", 0.0358, 0.4085, 0.0276], ["Se", "4a", 0.3753, 0.094, 0.1209], ["Se", "4a", 0.3821, 0.2679, 0.6478], ["S", "4a", 0.4179, 0.418, 0.1505]]}}, "values": {"formation_energy_eV_per_atom": -0.476, "energy_above_hull_meV_per_atom": 2, "cohesive_energy_eV_per_atom": 3.51, "band_gap_eV": 0.0, "states_at_fermi_level_per_eV_per_atom": 0.49, "unenhanced_sommerfeld_coefficient_mJ_per_K2_per_mol_of_atoms": 1.15, "density_g_per_cm3": 5.47, "volume_Å3_per_atom": 21.84, "magnetic_order": "none", "dimensions_of_bonding": 3, "is_polar": true, "nearest_neighbours_Å": {"Cu–S": 2.26, "Cu–Se": 2.39, "In–S": 2.48}, "neighbours": {"Cu1": "2 S at 2.26 and 2.27 Å and 2 Se at 2.41 and 2.45 Å [CuS₂Se₂ tetrahedron, angles 102 to 120°]", "Cu2": "1 S at 2.26 Å and 3 Se (1 at 2.39, 1 at 2.40 and 1 at 2.43 Å) [CuSSe₃ tetrahedron, angles 104 to 115°]", "In": "1 S at 2.48 Å and 3 Se (1 at 2.59, 1 at 2.61 and 1 at 2.62 Å) [InSSe₃ tetrahedron, angles 103 to 115°]", "Se1": "2 Cu at 2.43 and 2.45 Å and 2 In at 2.61 and 2.62 Å", "Se2": "3 Cu (1 at 2.39, 1 at 2.40 and 1 at 2.41 Å) and 1 In at 2.59 Å", "S": "3 Cu (2 at 2.26 and 1 at 2.27 Å) and 1 In at 2.48 Å"}, "shortest_distances_of_other_pairs_Å": {"Cu–Cu": 3.67, "Cu–In": 3.71}, "lowest_mixture_of_other_formulas": [{"formula": "Cu2InSe3", "space_group": "Cc", "share_of_atoms": 0.667, "formation_energy_eV_per_atom": -0.449, "structure_is_from": "OQMD"}, {"formula": "Cu2InS3", "space_group": "Fdd2", "share_of_atoms": 0.333, "formation_energy_eV_per_atom": -0.535, "structure_is_from": "Alexandria"}], "energy_above_that_mixture_meV_per_atom": 2}, "notes_on_the_results": {"notes": ["Through its 2 Se and 2 S, Cu1 shares corners with 7 Cu (Cu–S/Se–Cu 108 to 118°) and 5 In. Through its 3 Se and 1 S, Cu2 shares corners with 7 Cu (Cu–S/Se–Cu 108 to 118°) and 5 In. Through its 3 Se and 1 S, In shares corners with 10 Cu and 2 In (In–Se–In 101°).", "The formation energy is relative to fcc Cu, tetragonal In, trigonal Se and orthorhombic S₈.", "The relaxed crystal is itself among the listed phases, one from OQMD.", "No lower state came from starting with parallel or opposed spins."]}, "run_times": {"relaxation_and_ground_state": ["The learned potential PET-MAD, first guess at the structure, which DFT may not use (12 atoms): 12 s on 4 vCPUs (AMD EPYC).", "r²SCAN single point, 12 runs: from 13 s (12 atoms, 5×5×5 k-mesh, light settings) to 2.1 min (24 atoms, 75 k-points, spin-polarised, light settings) on 4 vCPUs, summing to 12 min.", "r²SCAN relaxation (12 atoms, 180 k-points, 4 steps): 54 s on 4 vCPUs (AMD EPYC 9R45).", "r²SCAN single point with band energies (12 atoms, 192 k-points, bands at 272 k-points): 4 s on one H100 GPU.", "Together these used 53 vCPU-minutes and 4 s of an H100."]}}